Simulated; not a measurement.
{"formula": "ZrNbRu2Si2", "space_group": "Pm", "property": "relaxed structure and formation energy", "method": {"name": "r²SCAN", "program": "dft", "known_error": "On alloys and other crystals with few anions or none in our tests, it missed measured formation enthalpies by 0.05 eV per atom and volumes by 1.5% on average. Its competing phases and elements may have used any of our builds. Put on one zero, their energies agreed within 0.13 meV per atom in nine of ten, but about one magnetic run in fifty ended in another state."}, "notes": ["A learned potential took the relaxation's first steps, and DFT finished it. No distortion of lower symmetry was looked for, except any that an order of spins or orbitals brings, so the crystal may be unstable against one.", "The hull is built from a list of measured and predicted phases of these elements, in the same method. Most of those were relaxed by a learned potential and then loosely by DFT, which in a few left the potential's cell as it was.", "In our tests the cohesive energies of 22 transition metals missed by 0.4 eV per atom on average, and a compound carries its elements' errors in proportion.", "The states at the Fermi level are averaged over about 0.1 eV.", "A label such as Zr1 counts that element's sites, in the structure's order.", "Our list of phases has no other structure of this formula, so none was compared.", "The relaxed crystal is itself among the listed phases, one from the Materials Project."], "values": {"formation_energy_eV_per_atom": -0.839, "energy_above_hull_meV_per_atom": 26, "cohesive_energy_eV_per_atom": 6.51, "band_gap_eV": 0.0, "states_at_fermi_level_per_eV_per_atom": 0.54, "unenhanced_sommerfeld_coefficient_mJ_per_K2_per_mol_of_atoms": 1.28, "density_g_per_cm3": 8.02, "volume_Å3_per_atom": 15.27, "magnetic_order": "none", "dimensions_of_bonding": 3, "is_polar": true, "nearest_neighbours_Å": {"Ru–Si": 2.41, "Nb–Si": 2.66, "Zr–Si": 2.73}, "neighbours": {"Zr1 and Zr3": "5 Si at 2.73 to 2.78 Å, 6 Ru at 2.88 to 3.05 Å, 2 Nb at 3.35 to 3.42 Å and 2 Zr at 3.40 to 3.41 Å", "Zr2": "5 Si (2 at 2.74 and 3 at 2.75 Å), 6 Ru (2 at 2.85, 2 at 2.99 and 2 at 3.04 Å) and 4 Nb at 3.35 to 3.41 Å", "Nb1 and Nb3": "5 Si at 2.66 to 2.72 Å, 6 Ru at 2.87 to 3.06 Å, 1 Nb at 3.28 to 3.35 Å and 3 Zr at 3.35 to 3.42 Å", "Nb2": "5 Si (4 at 2.68 and 1 at 2.71 Å), 6 Ru (2 at 2.88, 2 at 2.96 and 2 at 3.05 Å), 2 Nb at 3.28 and 3.35 Å and 2 Zr at 3.40 and 3.41 Å", "Ru1 and Ru4": "4 Si at 2.41 to 2.52 Å, 2 Ru at 2.74 to 2.79 Å, 4 Nb at 2.88 to 3.06 Å and 2 Zr at 2.85 to 3.04 Å", "Ru2 and Ru5": "4 Si at 2.43 to 2.56 Å, 2 Ru at 2.75 to 2.78 Å, 4 Zr at 2.88 to 3.05 Å and 2 Nb at 3.06 Å", "Ru3": "4 Si (1 at 2.48, 1 at 2.50 and 2 at 2.51 Å), 2 Ru at 2.74 and 2.78 Å, 4 Nb (2 at 2.87 and 2 at 2.96 Å) and 2 Zr at 3.02 Å", "Ru6": "4 Si (1 at 2.50 and 3 at 2.52 Å), 2 Ru at 2.78 and 2.79 Å, 2 Nb at 2.87 Å and 4 Zr (2 at 2.99 and 2 at 3.03 Å)", "Si1": "6 Ru (2 at 2.43, 2 at 2.45 and 2 at 2.52 Å), 1 Nb at 2.69 Å and 2 Zr at 2.75 and 2.76 Å", "Si2": "6 Ru (2 at 2.41, 2 at 2.46 and 2 at 2.51 Å), 2 Nb at 2.71 and 2.72 Å and 1 Zr at 2.78 Å", "Si3 and Si6": "3 Ru at 2.48 to 2.56 Å, 2 Nb at 2.66 to 2.67 Å and 4 Zr at 2.73 to 2.74 Å", "Si4 and Si5": "3 Ru at 2.46 to 2.52 Å, 4 Nb at 2.66 to 2.68 Å and 2 Zr at 2.74 to 2.75 Å"}, "shortest_distances_of_other_pairs_Å": {"Si–Si": 3.66}, "lowest_mixture_of_other_formulas": [{"formula": "NbRuSi", "space_group": "Pnma", "share_of_atoms": 0.5, "formation_energy_eV_per_atom": -0.732, "structure_is_by_analogy": true}, {"formula": "ZrRuSi", "space_group": "Ima2", "share_of_atoms": 0.5, "formation_energy_eV_per_atom": -0.999, "structure_is_by_analogy": true}], "energy_above_that_mixture_meV_per_atom": 26}, "structure": {"cell": {"a": 6.554, "b": 3.748, "c": 11.191, "beta": 90.42}, "sites": [["Zr", "1a", 0, 0, 0], ["Zr", "1a", 0.0007, 0, 0.5814], ["Zr", "1a", 0.5022, 0, 0.0829], ["Nb", "1a", 0.1398, 0, 0.2925], ["Nb", "1a", 0.5003, 0, 0.4978], ["Nb", "1a", 0.6328, 0, 0.7874], ["Ru", "1b", 0.3356, 0.5, 0.6672], ["Ru", "1b", 0.3339, 0.5, 0.913], ["Ru", "1b", 0.4706, 0.5, 0.2939], ["Ru", "1b", 0.8368, 0.5, 0.4144], ["Ru", "1b", 0.8359, 0.5, 0.1689], ["Ru", "1b", 0.9651, 0.5, 0.7882], ["Si", "1a", 0.2222, 0, 0.791], ["Si", "1a", 0.7254, 0, 0.2954], ["Si", "1b", 0.2107, 0.5, 0.129], ["Si", "1b", 0.2155, 0.5, 0.456], ["Si", "1b", 0.7028, 0.5, 0.6225], ["Si", "1b", 0.7074, 0.5, 0.952]], "relaxed_in": "r²SCAN", "before_relaxation": {"source": "a calculated one from the Materials Project", "space_group": "Pm", "cell": {"a": 6.614, "b": 3.755, "c": 11.301, "beta": 90.38}, "sites": [["Zr", "1a", 0, 0, 0], ["Zr", "1a", 0.0012, 0, 0.5821], ["Zr", "1a", 0.5002, 0, 0.0827], ["Nb", "1a", 0.1312, 0, 0.2918], ["Nb", "1a", 0.5012, 0, 0.4997], ["Nb", "1a", 0.6277, 0, 0.7903], ["Ru", "1b", 0.3333, 0.5, 0.6682], ["Ru", "1b", 0.3325, 0.5, 0.9128], ["Ru", "1b", 0.4648, 0.5, 0.2931], ["Ru", "1b", 0.8319, 0.5, 0.414], ["Ru", "1b", 0.8328, 0.5, 0.1695], ["Ru", "1b", 0.9644, 0.5, 0.79], ["Si", "1a", 0.2169, 0, 0.7912], ["Si", "1a", 0.7145, 0, 0.2945], ["Si", "1b", 0.2087, 0.5, 0.1287], ["Si", "1b", 0.2137, 0.5, 0.4556], ["Si", "1b", 0.7029, 0.5, 0.6248], ["Si", "1b", 0.7079, 0.5, 0.9539]]}}, "notes_on_the_results": {"notes": ["The formation energy is relative to ω-Zr (lower in r²SCAN than its usual form), bcc Nb, hcp Ru and diamond Si.", "The ZrRuSi in the mixture lies 10 meV per atom below a measured form, which is in space group P-62m (COD 1527597).", "No lower state came from starting with parallel or opposed spins."]}, "run_times": {"relaxation_and_ground_state": ["The learned potential PET-MAD, first guess at the structure, which DFT may not use (18 atoms): 29 s on 4 vCPUs (AMD EPYC).", "r²SCAN single point, 11 runs: from 24 s (18 atoms, 36 k-points, spin-polarised) to 7.5 min (36 atoms, 60 k-points, spin-polarised, light settings) on 4 vCPUs, summing to 21 min.", "r²SCAN single point (18 atoms, 336 k-points): 18 s on 16 vCPUs (AMD EPYC).", "r²SCAN relaxation (18 atoms, 150 k-points, 6 steps): 76 s on 16 vCPUs (AMD EPYC).", "r²SCAN single point with band energies (18 atoms, 162 k-points, bands at 232 k-points): 35 s on 16 vCPUs (AMD EPYC).", "Together these used 2.0 vCPU-hours."]}}